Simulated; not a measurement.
{"formula": "Ca2MgSbO6", "space_group": "P2_1/c", "property": "plasma frequency and Fermi velocity", "method": {"name": "r²SCAN", "program": "The DFT code and BoltzTraP2 26.3.1", "known_error": "In our tests on 28 metals, its plasma frequencies missed the measured ones by 13% in the median and were mostly too high, most of all in the magnets Fe and FeSn, at 1.7 and 2.6 times the measured."}, "notes": ["BoltzTraP2 interpolated the bands from 650 irreducible k-points. The sums over the Fermi surface are at 300 K, without spin–orbit coupling. The plasma frequency is Drude's, unscreened. All electrons are taken to have one mean free path λ, which isn't calculated. Correlations that make electrons heavier are left out.", "These are the figures of the magnetic order that is given, and can change much with that order.", "The remaining notes are on the crystal's structure and ground state.", "r²SCAN can give a metal moments that are too large, or that the real one lacks, and can choose the wrong order."], "caution": "The crystal's structure or ground state is in some doubt; see the notes after the results.", "structure": {"cell": {"a": 5.478, "b": 5.64, "c": 9.398, "beta": 124.52}, "sites": [["Ca", "4e", 0.2288, 0.053, 0.7459], ["Mg", "2a", 0, 0, 0], ["Sb", "2d", 0.5, 0, 0.5], ["O", "4e", 0.1646, 0.2001, 0.4531], ["O", "4e", 0.2503, 0.7161, 0.4465], ["O", "4e", 0.3516, 0.0304, 0.2546]], "relaxed_in": "r²SCAN", "starting_structure": "a calculated one from the Alexandria database"}, "values": {"plasma_frequency_eV": 0.64, "rms_fermi_velocity_1e5_m_per_s": 0.72, "resistivity_times_mean_free_path_1e-16_ohm_m2": 94.7, "lowest_plasma_frequency_eV": 0.59, "highest_plasma_frequency_eV": 0.73, "resistivity_times_mean_free_path_along_best_axis_1e-16_ohm_m2": 83.7, "resistivity_times_mean_free_path_along_worst_axis_1e-16_ohm_m2": 106, "spin_polarisation_of_current_percent": -100}, "ground_state": {"method": "r²SCAN", "program": "dft", "energy_above_hull_meV_per_atom": 75, "magnetic_order": "ferromagnetic", "kind_of_order_is_decided_in_this_method": false}, "notes_on_the_results": {"notes": ["The plasma frequency is 0.73 eV at 15° from c, 0.60 along b and 0.59 at 15° from the normal to the bc plane, with a root mean square of 0.64.", "The resistivity times λ is 83.7 × 10⁻¹⁶ Ω m² at 13° from the normal to the ab plane, 97.2 along b and 106 at 13° from a, with a harmonic mean of 94.7.", "The mean plasma frequency is 0.01 eV for the majority spin and 0.64 eV for the minority spin, which add in squares. In these sums the two spins have 0.00 and 0.37 states per eV and atom. With one relaxation time, the current's spin polarisation is 100%, in favour of the minority spin.", "The remaining notes are on the crystal's structure and ground state.", "The magnetic order is undecided, since the lowest states are too close to rank with confidence.", "The crystal's carriers and moments are those of holes in its anions' p bands. A functional without exact exchange spreads such holes too far, and so can a hybrid on the same symmetric structure. A real crystal would probably trap them, on single anions or in bonds between two, and not be a magnetic metal."]}, "run_times": {"this_property": ["r²SCAN single point with band energies, 6 runs (20 atoms, 420 k-points, spin-polarised): from 36 s (bands at 248 k-points) to 61 s (bands at 320 k-points) on 16 vCPUs (AMD EPYC), summing to 5.3 min.", "BoltzTraP2, band interpolation and Boltzmann transport, 3 runs (20 atoms): from 4 s (15 bands, 95 irreducible k-points) to 7 s (16 bands, 650 irreducible k-points) on 4 vCPUs (AMD EPYC), summing to 16 s.", "Together these used 86 vCPU-minutes."]}}